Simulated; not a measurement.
{"material": "amorphous Al₇₄Zr₂₆ oxynitride with 41% N", "family": "amorphous high-κ oxides", "design": {"base": "Al", "second": "Zr", "second_percent": 26, "third": null, "third_percent": 0, "fourth": null, "fourth_percent": 0, "nitrogen": 41}, "nominal_atomic_percent": {"Al": 31.45, "N": 23.57, "O": 33.92, "Zr": 11.05}, "method": "One cell of this glass, which learned potentials quenched from the melt and DFT then relaxed. One cell's values scatter about the glass's. Springs kept the hot anions from pairing. So fast a quench leaves more disorder than a real glass has, and the composition may really crystallise or unmix. VASP then calculated the cells in r²SCAN+rVV10 at one k-point, without spin. A cell counts as relaxed if no force is over 0.15 eV/Å. A learned potential proposes how the ions follow a strain or a field, and directions in which it slides are pinned. That can leave one cell's modulus a fifth too high. The moduli are Voigt's averages, an upper bound. Neighbours are counted within 1.32 times the cation's usual distance to its three nearest anions, and their means are over the cations. The mean bond length averages each kind of bond's median. The formation energy is from the elements' crystals and molecules, whose runs had their own cutoff and k-meshes, with no correction. The electrons' responses are plain r²SCAN's. The spectrum is of independent electrons on a finer mesh, with the empty bands raised by HSE06's shift. Tauc's line is fitted where α is 30,000 to 200,000 per cm, and no gap is given where it ends well below the cells' lowest transitions. The index is at 633 nm, from ε∞ in a finite field, with that spectrum's dispersion.", "check_against_measurements": {"summary": "Against measurements on dense films and bulk glasses of oxides and oxynitrides, this method's mean error, and its root-mean-square error in a change, were: density 1% low and 5% (45 cases); Young's modulus 18% low and 21% (29 cases); index 1% high and 3% (34 cases); dielectric constant κ 3% low and 37% (76 cases); Tauc gap 13% low and 23% (31 cases, and 1 with no value). Over amorphous materials of all sorts, they were 1% high and 2% for 50 bond lengths, and 1% high and 13% for 53 coordination numbers. No formation energy or thermal conductivity was compared.", "properties": {"density": {"bar": "met", "least_change_taken_as_resolved": "12%"}, "Young's modulus": {"bar": "missed, with an error in a change of 21% (23% among films), against a bar of 11% and 64% for predicting no change", "least_change_taken_as_resolved": "26%"}, "refractive index": {"bar": "missed, with an error in a change of 4.1% among films, against a bar of 3.5% and 19% for predicting no change", "least_change_taken_as_resolved": "7%"}, "dielectric constant κ": {"bar": "missed, with an error in a change of 37% (45% among films), against a bar of 15% and 90% for predicting no change", "least_change_taken_as_resolved": "57%"}, "Tauc gap": {"bar": "missed, with an error in a change of 23%, against a bar of 9% and 39% for predicting no change", "least_change_taken_as_resolved": "26%"}, "mean bond length": {"bar": "missed, with an error in a change of 2.7% among films, against a bar of 2% and 22% for predicting no change", "least_change_taken_as_resolved": "4%"}, "mean coordination number": {"bar": "missed, with an error in a change of 13% (15% among films), against a bar of 10% and 69% for predicting no change", "least_change_taken_as_resolved": "17%"}}}, "atoms_in_the_cell": {"Al": 32, "N": 24, "O": 34, "Zr": 11}, "density_g_per_cm3": 3.876, "youngs_modulus_gpa": 186.789, "mean_coordination": 4.721, "mean_bond_length_angstrom": 1.936, "formation_energy_ev_per_atom": -2.486, "bulk_modulus_gpa": 152.828, "shear_modulus_gpa": 72.047, "failures": [], "structure_from_the_learned_potential": {"cubic_cell_side_angstrom": 10.568, "positions_angstrom": {"Al": [[1.904, 8.796, 10.143], [4.312, 0.357, 10.43], [1.341, 1.593, 0.873], [0.678, 6.87, 1.891], [7.591, 0.375, 5.485], [6.305, 2.517, 10.439], [8.92, 1.331, 1.769], [4.484, 3.25, 2.397], [4.489, 6.883, 5.574], [7.744, 3.584, 2.631], [1.517, 5.639, 5.153], [6.73, 10.532, 8.558], [3.421, 3.244, 9.936], [4.227, 4.428, 6.933], [6.452, 10.174, 2.538], [6.924, 4.569, 5.689], [9.67, 10.066, 10.062], [2.673, 5.988, 10.219], [1.581, 4.425, 2.477], [8.843, 6.78, 0.739], [5.042, 1.957, 7.55], [3.685, 0.359, 2.794], [5.424, 2.268, 4.566], [9.147, 5.829, 3.448], [3.654, 6.116, 2.833], [6.36, 7.06, 3.648], [7.779, 8.04, 9.206], [2.404, 0.917, 5.337], [8.725, 8.798, 3.404], [0.315, 4.238, 0.006], [0.687, 9.961, 2.128], [10.463, 0.128, 5.16]], "N": [[3.297, 10.067, 4.354], [1.227, 10.044, 6.297], [10.338, 0.513, 0.932], [2.025, 7.274, 9.13], [5.557, 3.253, 6.123], [0.85, 2.035, 7.721], [5.012, 0.153, 1.581], [0.613, 9.624, 9.113], [7.632, 6.382, 9.981], [9.132, 1.2, 5.85], [3.019, 6.794, 4.395], [0.088, 9.414, 3.763], [8.42, 0.384, 9.066], [5.57, 1.214, 9.306], [0.5, 5.614, 3.415], [3.453, 9.596, 9.535], [0.906, 3.232, 1.403], [6.287, 8.702, 8.312], [2.001, 4.397, 9.675], [5.791, 8.187, 5.15], [9.753, 3.521, 9.321], [3.65, 0.993, 6.715], [4.466, 6.335, 10.022], [4.799, 3.451, 0.639]], "O": [[10.438, 5.93, 0.542], [2.121, 0.454, 2.008], [8.244, 4.39, 4.381], [4.634, 6.123, 7.176], [5.769, 5.69, 4.767], [8.87, 8.525, 10.545], [7.581, 2.377, 1.146], [2.577, 4.652, 6.35], [6.209, 0.616, 4.322], [6.948, 8.473, 2.713], [2.357, 6.115, 1.492], [8.103, 5.258, 1.994], [9.488, 7.435, 2.307], [8.391, 3.447, 6.915], [6.405, 0.492, 6.832], [8.199, 10.506, 2.571], [1.271, 8.494, 1.268], [7.491, 5.823, 6.848], [2.761, 1.573, 10.239], [6.811, 3.946, 9.532], [10.311, 5.801, 8.158], [4.099, 3.329, 8.306], [3.273, 4.371, 3.028], [5.31, 6.332, 2.268], [0.258, 4.439, 5.806], [6.078, 3.267, 3.227], [3.932, 1.977, 3.585], [9.128, 2.512, 3.079], [0.925, 1.636, 4.649], [8.316, 9.377, 5.157], [3.545, 8.404, 6.631], [8.171, 7.019, 4.354], [8.903, 8.085, 7.794], [0.891, 7.124, 6.014]], "Zr": [[1.961, 0.35, 8.098], [4.731, 9.841, 5.862], [9.342, 1.896, 8.024], [9.762, 2.978, 5.017], [1.824, 8.598, 4.884], [0.404, 7.716, 7.884], [5.961, 5.465, 0.321], [4.273, 7.817, 8.598], [7.51, 7.758, 6.271], [8.399, 4.897, 8.55], [1.036, 4.098, 7.791]]}}, "structure_relaxed_by_dft": {"cubic_cell_side_angstrom": 10.558, "positions_angstrom": {"Al": [[1.91, 8.785, 10.131], [4.31, 0.35, 10.426], [1.34, 1.597, 0.875], [0.669, 6.869, 1.88], [7.587, 0.373, 5.488], [6.3, 2.516, 10.42], [8.908, 1.336, 1.756], [4.484, 3.25, 2.4], [4.474, 6.881, 5.58], [7.736, 3.586, 2.63], [1.512, 5.631, 5.141], [6.721, 10.523, 8.556], [3.414, 3.24, 9.92], [4.228, 4.412, 6.91], [6.445, 10.165, 2.555], [6.914, 4.569, 5.676], [9.662, 10.049, 10.052], [2.671, 5.981, 10.21], [1.582, 4.435, 2.468], [8.82, 6.768, 0.747], [5.035, 1.952, 7.544], [3.676, 0.359, 2.794], [5.421, 2.26, 4.568], [9.139, 5.827, 3.453], [3.651, 6.114, 2.824], [6.349, 7.051, 3.65], [7.763, 8.034, 9.202], [2.402, 0.905, 5.331], [8.719, 8.791, 3.399], [0.306, 4.241, 10.557], [0.684, 9.951, 2.122], [10.453, 0.121, 5.162]], "N": [[3.302, 10.05, 4.354], [1.23, 10.03, 6.299], [10.332, 0.521, 0.921], [2.034, 7.265, 9.112], [5.562, 3.244, 6.122], [0.851, 2.031, 7.733], [5.008, 0.14, 1.583], [0.615, 9.61, 9.108], [7.613, 6.375, 9.97], [9.128, 1.196, 5.849], [3.012, 6.794, 4.387], [0.088, 9.406, 3.762], [8.408, 0.386, 9.066], [5.558, 1.213, 9.294], [0.498, 5.618, 3.412], [3.459, 9.582, 9.527], [0.906, 3.239, 1.394], [6.279, 8.7, 8.3], [1.997, 4.395, 9.656], [5.777, 8.181, 5.15], [9.745, 3.523, 9.296], [3.651, 0.988, 6.706], [4.463, 6.331, 10.018], [4.795, 3.449, 0.633]], "O": [[10.418, 5.926, 0.538], [2.115, 0.457, 2.012], [8.231, 4.389, 4.373], [4.632, 6.103, 7.172], [5.758, 5.685, 4.76], [8.856, 8.516, 10.539], [7.572, 2.391, 1.136], [2.582, 4.643, 6.322], [6.204, 0.604, 4.319], [6.941, 8.466, 2.72], [2.346, 6.096, 1.489], [8.086, 5.265, 1.992], [9.479, 7.431, 2.306], [8.403, 3.445, 6.897], [6.402, 0.491, 6.831], [8.194, 10.496, 2.561], [1.274, 8.485, 1.266], [7.476, 5.818, 6.839], [2.759, 1.568, 10.231], [6.8, 3.939, 9.5], [10.304, 5.802, 8.156], [4.089, 3.324, 8.292], [3.271, 4.37, 3.022], [5.306, 6.33, 2.265], [0.258, 4.435, 5.799], [6.078, 3.258, 3.227], [3.936, 1.971, 3.587], [9.112, 2.505, 3.077], [0.927, 1.637, 4.659], [8.312, 9.369, 5.149], [3.54, 8.376, 6.617], [8.168, 7.013, 4.356], [8.89, 8.08, 7.794], [0.893, 7.108, 6.007]], "Zr": [[1.964, 0.354, 8.1], [4.738, 9.832, 5.866], [9.329, 1.89, 8.02], [9.758, 2.97, 5.007], [1.826, 8.583, 4.877], [0.413, 7.72, 7.878], [5.949, 5.455, 0.325], [4.271, 7.804, 8.589], [7.505, 7.759, 6.272], [8.382, 4.896, 8.534], [1.036, 4.103, 7.781]]}}, "run_times": ["melt and quench on the learned potential PET-MAD-S 1.6 (with VASP's single points, to correct its pressure), 6 runs (99 to 101 atoms): 7,400 to 7,930 s each on 4 vCPUs (AMD EPYC).", "r²SCAN+rVV10 relaxation in VASP, 6 runs (99 to 101 atoms): 321 to 449 s each on 16 vCPUs (AMD EPYC).", "r²SCAN response to a field in VASP, 4 runs (99 to 101 atoms): 781 to 2,261 s each on 16 vCPUs (AMD EPYC, Intel Xeon).", "r²SCAN+rVV10 force constants in VASP, 4 runs (99 to 101 atoms): 498 to 1,844 s each on 16 vCPUs (AMD EPYC).", "r²SCAN+rVV10 elastic constants in VASP, 6 runs (99 to 101 atoms): 579 to 1,043 s each on 16 vCPUs (AMD EPYC, Intel Xeon).", "HSE06 levels in VASP, 4 runs (99 to 101 atoms): 144 to 216 s each on 16 vCPUs (AMD EPYC, Intel Xeon).", "r²SCAN optical spectrum in VASP, 4 runs (99 to 101 atoms): 407 to 771 s each on 16 vCPUs (AMD EPYC)."]}